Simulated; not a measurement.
{"formula": "La2O2(O2)", "space_group": "C2/m", "property": "band gap under pressure", "method": {"name": "r²SCAN, from cells of slightly less and more volume with the shape and atoms relaxed, at 0 K", "program": "dft", "known_error": "In our tests of r²SCAN on nine mostly stiff crystals without moments, the gap's dE/d ln V was on average 1.0 eV from the measured one and its dE/dP 7 meV per GPa, though a soft crystal's error per GPa can be many times that."}, "notes": ["The remaining notes are on the crystal's structure and ground state.", "The gap in r²SCAN is typically 20 to 30% too narrow, by our tests."], "structure": {"cell": {"a": 6.811, "b": 4.126, "c": 6.683, "beta": 97.82}, "sites": [["La", "4i", 0.2008, 0, 0.2312], ["O", "4i", 0.1532, 0, 0.8614], ["O", "4i", 0.4271, 0, 0.5729]], "relaxed_in": "r²SCAN", "starting_structure": "a calculated one from the Open Quantum Materials Database"}, "values": {"gap_slope_with_pressure_meV_per_GPa": 19.7, "gap_slope_with_log_volume_eV": -2.51, "least_direct_gap_slope_with_log_volume_eV": -2.6, "hydrostatic_bulk_modulus_GPa": 127}, "ground_state": {"method": "r²SCAN", "program": "dft", "energy_above_hull_meV_per_atom": 0, "band_gap_eV": 3.96, "magnetic_order": "none"}, "notes_on_the_results": {"notes": ["With 2% less and more volume (steps of 0.02 in ln V), and the shape and atoms relaxed, the pressure changes by +2.65 and −2.43 GPa, which is a bulk modulus of 127 GPa. Each 1% of volume changes a by 0.31%, b by 0.27% and c by 0.44%, and the angles too.", "The r²SCAN gap changes by +47 meV when squeezed and by −53 meV when stretched, so dE/d ln V is −2.51 eV and dE/dP is 19.7 meV per GPa.", "The least direct gap changes by +50 meV when squeezed and by −54 meV when stretched, so its dE/d ln V is −2.60 eV and its dE/dP is 20.4 meV per GPa."]}, "run_times": {"this_property": ["r²SCAN relaxation in a fixed cell, 7 runs (6 atoms, 432 k-points): from 7 s (3 steps) to 29 s (6 steps) on 16 vCPUs (AMD EPYC), summing to 92 s.", "r²SCAN single point with band energies, 3 runs (6 atoms, 108 k-points): from 3 s (bands at 108 k-points) to 4 s (bands at 90 k-points) on 4 vCPUs (AMD EPYC), summing to 11 s.", "Together these used 25 vCPU-minutes."]}}